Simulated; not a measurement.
{"formula": "Ni7Pt4Ge", "space_group": "Cm", "property": "Bader charges", "method": {"name": "r²SCAN, with Bader's analysis of the density", "program": "our DFT code", "known_error": "In our tests on over 100 crystals, our DFT code's and VASP's mean charges of an element differed by 0.01 e in the median, and by about 0.3 e at most, in perchlorates, where our DFT code's match a calculation with all the electrons."}, "notes": ["Sites are numbered by element in the order of the structure's list, and are given only where an element's atoms differ by 0.05 e or more.", "A Bader charge is not an oxidation state: in a salt it's usually smaller, and in an alloy it also counts how the atoms share the space.", "Our own script averages the atoms' charges, and gives any maximum of the density on a bond between two like atoms of a non-metal or metalloid to those atoms.", "Electrons between the atoms, as in an electride, count as an atom's unless the density has a maximum there.", "The values leave out spin–orbit coupling.", "The remaining notes are on the crystal's structure and ground state.", "r²SCAN can give a metal moments that are too large, or that the real one lacks, and can choose the wrong order."], "structure": {"cell": {"a": 13.289, "b": 2.702, "c": 8.918, "beta": 109.3}, "sites": [["Ni", "2a", 0, 0, 0], ["Ni", "2a", 0.0527, 0, 0.7545], ["Ni", "2a", 0.2697, 0, 0.2466], ["Ni", "2a", 0.336, 0, 0.9894], ["Ni", "2a", 0.4556, 0, 0.5075], ["Ni", "2a", 0.6111, 0, 0.2487], ["Ni", "2a", 0.7321, 0, 0.757], ["Pt", "2a", 0.1154, 0, 0.5115], ["Pt", "2a", 0.6701, 0, 0.9981], ["Pt", "2a", 0.7928, 0, 0.5046], ["Pt", "2a", 0.9381, 0, 0.2419], ["Ge", "2a", 0.3996, 0, 0.7635]], "relaxed_in": "r²SCAN", "starting_structure": "a calculated one from the Alexandria database"}, "values": {"mean_charges_e": {"Ni": 0.24, "Pt": -0.49, "Ge": 0.31}, "charges_of_unlike_sites_e": {"Ni1": 0.16, "Ni2": 0.15, "Ni3": 0.32, "Ni4": 0.19, "Ni5": 0.32, "Ni6": 0.31, "Ni7": 0.23, "Pt1": -0.42, "Pt2": -0.56, "Pt3": -0.5, "Pt4": -0.5}, "mean_basin_volumes_Å3": {"Ni": 10.4, "Pt": 16.5, "Ge": 12.3}}, "ground_state": {"method": "r²SCAN", "program": "our DFT code", "energy_above_hull_meV_per_atom": 77, "magnetic_order": "ferromagnetic"}, "run_times": {"this_property": ["Our DFT code, r²SCAN single point with Bader charges (12 atoms, 600 k-points, spin-polarised): 2.6 min on 16 vCPUs (AMD EPYC)."]}}